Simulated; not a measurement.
{"formula": "TlCoTc2O8", "space_group": "C2/m", "property": "orbital make-up of the electronic states", "method": {"name": "r²SCAN+U (U = 2.3 eV on Co), with Löwdin's projections of the states", "program": "our DFT code", "known_error": "In our tests on eleven compounds of Cr to Ni, VASP's U, which acts on other orbitals than our DFT code's, gave the d states 1 to 9 points more of the valence edge, in one made the lowest empty state another band's, and moved the d states' centre up by up to 0.4 eV and the anion's p down by up to 0.6 in the five where those were compared, while another choice of orbitals often changes a share by 10 to 60% of itself."}, "notes": ["Our DFT code projects the states on free atoms' orbitals, made orthogonal by Löwdin's method, and our own script averages over energy, so counts and shares are approximate.", "A shell's centre is the mean energy of the middle 80% of its filled states, over all its element's atoms, and its marks are the means around their 10% and 90% points. Its count includes its share of the bonds, so a formally empty shell has one too.", "What a shell has below the lowest energy that is counted, as in the 2s bands of N, O and F, is left out, so its count can be short.", "Energies are from the Fermi level, and states are counted down to −12 eV, or −17 for Tl 6s. A shell may have gaps between its marks, so its centre is a mean and needn't be a level. Weight in a distant band can pull a mark far out, and the centre too.", "The U lowers the filled states of the shell that it acts on and raises the empty ones, so these figures depend on its size.", "Densities of states are of both spins, and are converged to about 5%, except beside narrow peaks and in dips. Those at the Fermi level are averaged over about 0.1 eV, so beside a steep edge they take in its tail.", "The rest of the states lies in shells that aren't named, such as most elements' outer s, or in no orbital, as between the atoms. Most metals' empty p shells aren't projected on, so their neighbours' counts and shares take in part of that weight.", "These states are calculated without spin–orbit coupling, which would split Tl 6p.", "The remaining notes are on the crystal's structure and ground state.", "r²SCAN+U can choose the wrong magnetic order, or give one to a crystal that really has none."], "caution": "The crystal's structure or ground state is in some doubt; see the notes after the results.", "values": {"filled_shells": {"Tl 6s": {"electrons_per_atom": 1.9, "centre_eV": -4.76, "lower_mark_eV": -7.7, "upper_mark_eV": -3.1}, "Tl 6p": {"electrons_per_atom": 0.4, "centre_eV": -5.69, "lower_mark_eV": -7.8, "upper_mark_eV": -2.9}, "Co 3d": {"electrons_per_atom": 7.2, "centre_eV": -3.95, "lower_mark_eV": -7.1, "upper_mark_eV": -2.0}, "Tc 4d": {"electrons_per_atom": 4.3, "centre_eV": -7.21, "lower_mark_eV": -8.2, "upper_mark_eV": -3.8}, "O 2p": {"electrons_per_atom": 4.7, "centre_eV": -5.31, "lower_mark_eV": -7.8, "upper_mark_eV": -3.4}}, "states_at_the_fermi_level_per_eV_per_atom": 0.24, "mean_states_per_eV_per_atom_in_ranges_from_the_fermi_level": {"−1.5 to 0 eV": 0.056, "−0.3 to 0 eV": 0.28, "0 to 0.3 eV": 0.28, "0 to 1.5 eV": 0.44}, "shares_at_the_fermi_level_percent": {"Tc 4d": 45, "O 2p": 37, "Co 3d": 13, "Tl 6p": 2, "the rest": 3}, "states_at_the_fermi_level_per_eV_per_atom_of_its_element": {"Tl 6s": 0.006, "Tl 6p": 0.047, "Co 3d": 0.39, "Tc 4d": 0.66, "O 2p": 0.13}}, "structure": {"cell": {"a": 8.94, "b": 5.759, "c": 7.934, "beta": 95.75}, "sites": [["Tl", "2a", 0, 0, 0], ["Co", "2c", 0, 0, 0.5], ["Tc", "4i", 0.3737, 0, 0.7124], ["O", "4i", 0.2205, 0, 0.5597], ["O", "4i", 0.3143, 0, 0.9116], ["O", "8j", 0.0187, 0.2509, 0.3128]], "relaxed_in": "r²SCAN+U (U = 2.3 eV on Co)", "starting_structure": "a calculated one from the Alexandria database"}, "ground_state": {"method": "r²SCAN+U", "program": "our DFT code", "energy_above_hull_meV_per_atom": 56, "magnetic_order": "ferromagnetic"}, "notes_on_the_results": {"notes": ["Within 1.5 eV of the Fermi level the density of states, per eV and atom and averaged over about 0.1 eV, is highest (0.90) at +0.60 eV. It stays above half of that from +0.28 to +0.78 eV. Unaveraged, it is under 0.002, as in a gap or a very light band, from about −1.82 to −0.22 eV.", "The remaining notes are on the crystal's structure and ground state.", "The electrons with a U may settle in several states, and this is the lowest that a search found in this cell.", "The ground state's Fermi level lies about 0.2 eV above a gap of about 1.6 eV, with 1 electron between them for every 12 atoms.", "The crystal comes out as a metal with its U, which suits insulators: a U favours moments, and an order of charges or orbitals that would open a gap can be missed."]}, "run_times": {"this_property": ["Our DFT code, r²SCAN+U single point with density of states (12 atoms, 320 k-points, 1,764-point k-mesh for the density of states, spin-polarised): 2.4 min on 16 vCPUs (Intel Xeon)."]}}